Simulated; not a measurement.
{"property": "charge levels of a point defect", "host": "bulk hexagonal BN", "formula": "BN", "space_group": "P6_3/mmc", "defect": "C on a site of B", "symbol": "C_B", "method": "The defects' values and the gaps are calculated by DFT, and not measured. The main ones are the hybrid HSE06's, with PBE0's and r²SCAN's beside them where those were obtained. The program is the DFT code, a plane-wave PAW code, at 420 eV, with one mean-value k-point in each supercell. In every functional the cell is held at the measured lattice, and the host's sites and the distances between them are r²SCAN's. At each charge r²SCAN relaxed many starts in the small cell (sites, bonds made or broken, spins and random moves), and the best of those in the main cell. HSE06 then relaxed the best few at the charges that might be stable, with further starts where a carrier might settle on one atom. PBE0, whose gap is wider, relaxed HSE06's lowest states again. Charged cells have Kumagai and Oba's correction (Phys. Rev. B 89, 195205), by our own code, with the static permittivity. Band edges are the perfect crystal's in the same functional, a hybrid's from a coarse mesh plus r²SCAN's change to a fine one, and they aren't shifted to the measured gap. As a check of the size, r²SCAN's lowest structures were relaxed again in the large cell. There is no spin–orbit coupling, dispersion term or vibrational energy. Each run's spin is collinear and fixed. Open shells with no net spin were tried only on dangling bonds in a covalent crystal, or where some moments had turned over by themselves. Holes on separate anions were mostly tried only with parallel spins, so their net spin is undecided.", "known_error": "Against 60 measured levels of pairs, most of them in Si and none a deep one in an oxide, this method's HSE06 missed by 0.09 eV on average and by at most 0.42, so close levels or spins may be in the wrong order, and 14 of the 60 came out metastable or at or beyond a band's edge. Against 18 measured binding energies HSE06 missed by 0.21 eV on average and by at most 0.74, nearly always binding too strongly. Other functionals' values weren't checked against measurements. Levels in wide-gap oxides and nitrides are probably less sure, since they move with the share of exact exchange. The large cell moved about 95% of r²SCAN's levels and bindings by 0.09 eV or less, though it tends to move a layered host's further. Searching 61 defects again, with three times the random moves, found a lower state in HSE06 for 5 of them, by 0.2 to 0.5 eV, and at 7 of 183 stable charges.", "definitions": "Each charge has the lowest sites, shape and spin that were found for it, so a level may join states on unlike sites. Levels are thermodynamic. Stable charges, structures and unlabelled values are HSE06's. A level at or just beyond an edge is of a localised state, and may lie inside the real gap, above all where HSE06's is too narrow. Another functional's values are for the same charges, from its own valence band, and may lie outside its own gap. They're left out where no such state was obtained in it, or its lowest isn't counted. A state isn't counted if a carrier has over 30% of its weight spread on the far half of the atoms, so shallow, hydrogen-like levels are missing, and such a donor or acceptor shows as charged across the gap. Nor is one in which the host breaks down at an extreme charge, by joining its anions with more holes than the parts bring or by further atoms leaving their sites, though most that have a milder charge's shape do count, as do most pairs with v_O at +2. Such states weren't searched in full. A state's energy is its cell's less the perfect cell's, with its electrons exchanged at the valence band's top and no reservoir for its atoms. Its nearest atoms are in Å from its middle. An atom's moment is the spin in its share of the cell, which can be a neighbour's dangling bond's. A small v is a vacancy.", "notes_with_values_in_HSE06_unless_they_name_another_method": ["Some of these results are doubtful; see the notes after them."], "band_gap_eV": {"HSE06": 5.55, "PBE0": 6.3, "r2SCAN": 4.79}, "stable_charges_in_HSE06": [1, 0, -1], "charge_transition_levels": [{"transition": "(+1/0)", "above_valence_band_eV": {"HSE06": 3.63, "PBE0": 4.0, "r2SCAN": 3.06, "r2SCAN_in_the_large_cell": 2.97}, "below_conduction_band_in_HSE06_eV": 1.92}, {"transition": "(0/-1)", "above_valence_band_eV": {"HSE06": 5.39, "PBE0": 5.77, "r2SCAN": 4.78, "r2SCAN_in_the_large_cell": 4.77}, "below_conduction_band_in_HSE06_eV": 0.16}], "states": [{"method": "HSE06", "charge": 1, "stable_for_fermi_levels_eV": [0.0, 3.63], "net_spin_μB": 0, "structure": "One C lies on a 3-fold site of B, with 3 N at 1.37 Å.", "energy_eV": {"HSE06": -94.03}, "of_which_Kumagai_Oba_correction_eV": 0.324, "nearest_atoms": ["C 0.00 0.00 0.00", "N 0.00 1.37 0.00", "N -1.18 -0.68 0.00", "N 1.18 -0.68 0.00"]}, {"method": "HSE06", "charge": 0, "stable_for_fermi_levels_eV": [3.63, 5.39], "net_spin_μB": 1, "structure": "One C lies on a 3-fold site of B, with 3 N at 1.41 Å. Its largest moments, in μB, are 0.56 on C.", "energy_eV": {"HSE06": -90.403}, "of_which_Kumagai_Oba_correction_eV": 0, "nearest_atoms": ["C 0.00 0.00 0.00", "N 1.22 -0.70 -0.11", "N -1.22 -0.70 -0.11", "N 0.00 1.41 -0.11"]}, {"method": "HSE06", "charge": -1, "stable_for_fermi_levels_eV": [5.39, 5.55], "net_spin_μB": 0, "structure": "One C lies 0.48 Å from a 3-fold site of B, with 3 N at 1.48 Å.", "energy_eV": {"HSE06": -85.015}, "of_which_Kumagai_Oba_correction_eV": 0.338, "nearest_atoms": ["C 0.00 0.00 0.00", "N -1.22 -0.70 -0.46", "N 1.22 -0.70 -0.46", "N 0.00 1.41 -0.46"]}], "search": {"charges_tried": [-3, -2, -1, 0, 1, 2, 3], "r2SCAN_relaxations_in_the_small_cell": 293, "r2SCAN_relaxations_in_the_main_cell": 9, "HSE06_relaxations": 3}, "host_crystal": {"lattice": "measured (Wyckoff, Crystal Structures, volume 1, 1963), with the atoms relaxed in r²SCAN", "primitive_cell_Å": ["2.5040 0.0000 0.0000", "-1.2520 2.1685 0.0000", "0.0000 0.0000 6.6610"], "atoms_Å": ["B 0.0000 1.4457 1.6652", "B 1.2520 0.7228 4.9958", "N 0.0000 1.4457 4.9958", "N 1.2520 0.7228 1.6652"], "static_permittivity_in_r2SCAN_xx_yy_zz": [6.2, 6.2, 3.1], "supercells": {"small": {"atoms": 96, "nearest_image_Å": 10}, "main": {"atoms": 168, "nearest_image_Å": 12.8, "matrix": [[-2, 3, -1], [-2, 3, 1], [5, 3, -1]], "k_point": [0.23, 0.27, 0.25]}, "large": {"atoms": 344, "nearest_image_Å": 15.9}}}, "notes_on_the_results": {"notes_with_values_in_HSE06_unless_they_name_another_method": ["No state of C_B(-2) was found, as each relaxation that ended had changed it into other defects or distorted the whole cell."]}, "run_times": ["search of many r²SCAN relaxations, four at a time, in the small cell, 8 runs (96 atoms): 58 to 1,139 s each on 16 vCPUs (AMD EPYC).", "r²SCAN relaxation, in the main cell, 10 runs: 30 to 187 s each on 8 vCPUs (AMD EPYC).", "HSE06 band edges, in the primitive cell (4 atoms): 6 s on 32 vCPUs (AMD EPYC).", "r²SCAN band edges, in the primitive cell, 2 runs (4 atoms): 7 s each on 32 vCPUs (AMD EPYC).", "HSE06 relaxation, in the main cell, 4 runs: 5 to 9 s each on one H100.", "r²SCAN relaxation, in the large cell, 4 runs: 4 to 7 s each on one H100.", "PBE0 relaxation, in the main cell, 4 runs: 4 to 6 s each on one H100.", "PBE0 band edges, in the primitive cell (4 atoms): 7 s on 32 vCPUs (AMD EPYC)."]}